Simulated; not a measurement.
{"title": "HF breaking the Si–O back bond of (*O)₂SiCl₂, on α-cristobalite SiO₂(101) with 4.9 Cl per nm² (after 1 HCl)", "sort": "cleavage of a back bond", "process": "chemical etching, by neutral molecules or atoms in a vacuum, with no ions, light or solvent", "equation": "(*O)₂SiCl₂ + HF(g) → (*O)SiCl₂F + *OH", "notation": "A star marks an atom that is bound to the rest of the solid, a dot a dangling bond, and (g) one molecule or atom in the gas.", "surface": "α-cristobalite SiO₂(101) with 4.9 Cl per nm². The surface had already been through (*O)₃SiCl + HCl(g) → (*O)₂SiCl₂ + *OH. Each earlier step gave the lowest such product that a search found, whatever its barrier.", "molecules": ["HF, hydrogen fluoride"], "series": [{"series": "A molecule breaks one of a surface atom's bonds (the proton's relay: none; the surface: α-cristobalite SiO₂(101) with 4.9 Cl per nm²; the site: 1; the bond: to *O (a back bond); the atom's end groups: Cl₂; the atom's bonds to the solid: 2; the earlier steps: 1 × HCl)", "what_changes": "the etchant", "here": "HF"}, {"series": "A molecule breaks one of a surface atom's bonds (the etchant: HF; the proton's relay: none; the atom's end groups: Cl₂; the atom's bonds to the solid: 2; the earlier steps: 1 × HCl; the kind of bond: one to the solid)", "what_changes": "the surface and its site", "here": "α-cristobalite SiO₂(101) with 4.9 Cl per nm²; site 1; (*O)₂SiCl₂; bond to *O (a back bond)"}, {"series": "A molecule breaks one of a surface atom's bonds (the etchant: HF; the proton's relay: none; the surface: α-cristobalite SiO₂(101) with 4.9 Cl per nm²; the site: 1; the atom's end groups at first: Cl; the kind of bond: one to the solid; the earlier steps' gas: HCl)", "what_changes": "the number of earlier steps on that atom", "here": "1, (*O)₂SiCl₂, bond to *O (a back bond)"}], "method": {"slab": "The slab was cut from the bulk crystal, with two sheets of tetrahedra. Its lowest layers are held at the bulk's places, and their cut bonds are capped with H. Its top was annealed with the learned potential PET-MAD-S 1.6, and r²SCAN+rVV10 then chose among several forms. For this record DFT relaxed all but the 40 held atoms of the slab's 106 (Si₃₂H₉O₅₆Cl₉), in a periodic cell of 12.86 by 12.86 Å at 99° (1.63 nm²) that is 22.5 Å high. The cell's sides and the held atoms' places were set beforehand, with our DFT code, another plane-wave PAW code.", "dft": "Plane-wave PAW DFT in VASP 6.6.1, with a cutoff of 500 eV, the Γ point alone, Gaussian smearing of 0.01 eV and a dipole correction. Each gas is one molecule in a box, at the same cutoff. The PAW datasets are VASP's Cl_h, F_GW_new, H_GW, O_GW_new and Si, whose projectors are applied in real space on slabs. Structures were converged on r²SCAN+rVV10's own forces, to 0.03 eV/Å unless a doubt says otherwise, by our optimiser, in which a learned potential only chooses the next point. Each energy is then a single point from a fresh start, with its total moment held at a whole number. Where a closed shell on a slab had orbitals that polarise easily, or a narrow gap, a start with opposed moments was tried too, and a triplet if that won, if the gap was narrow or, in r²SCAN+rVV10, if one atom had filled and empty levels close together. A molecule with a small gap was tried at other total moments. Other methods began from r²SCAN+rVV10's moments, and on a slab kept an open shell's total. The lowest state is given, and that search can miss a lower one. The values in HSE06-D3(BJ), rev-vdW-DF2 and RPBE are such single points on r²SCAN+rVV10's structures, and not those methods' own minima or saddles. RPBE has no dispersion term, so can put a state that dispersion binds, as it does a large adsorbed molecule, far too high. Short launches in RPBE start each run, seed its spins, and print the charges of r²SCAN+rVV10's orbitals, which they then hold still. Their energies and forces, of which VASP can warn, aren't used. HSE06's exact exchange is on VASP's coarser grid (PRECFOCK = Fast), which by an estimate puts about 1% of such cases off by 0.02 to 0.05 eV, or over 10% of a small value.", "search": "Paths were searched with the potential PET-MAD (PET-MAD-S 1.6, learned from r²SCAN without spin), with D3(BJ) added. From 2 choices of reacting atoms it relaxed 117 poses with the bonds half made, tried to climb from 10 of them to saddles, and drove the bonds from 10 other starts, and found 20 paths, repeats included. 5 of the lowest paths were then tried in DFT. The record gives one that runs downhill from the gas if there is one, and otherwise the lowest, preferring those without side reactions. Each saddle has a negative curvature in DFT, and was followed down on both sides. A lower path, or another reaction altogether, may exist. Any barrier between the gas and the path's start wasn't searched for in DFT. Beside those counts, a second search from 29 new starts, with another learned potential, offered DFT two further paths. The lowest product was also sought by a second search, from new starts.", "clusters": "A value “on a cluster” is the slab's in HSE06-D3(BJ), plus the named method's less HSE06-D3(BJ)'s on H5Cl2FO2Si2, which is cut from each structure around the reacting atoms, with H on its 4 cut bonds. A gas is its own cluster. Those runs are PySCF's, all-electron and scalar-relativistic (X2C), with density fitting and no counterpoise correction. The functionals are in x2c-TZVPPall with added diffuse functions, and the VV10 and rVV10 terms are evaluated on densities that were converged without them. CCSD(T) is on restricted Hartree–Fock orbitals in x2c-TZVPPall, with a frozen core, and without the empty natural orbitals that MP2 and HSE06 hardly fill. MP2 adds those orbitals and the step to x2c-QZVPPall with diffuse functions, without extrapolating. Whatever the cluster leaves out, such as most of a molecule's binding by dispersion, stays the hybrid's. As a test of the cut, the change from r²SCAN+rVV10 to HSE06-D3(BJ) in the barrier differs by 0.06 eV between cluster and slab, or 5% of that value. In six steps of deposition, ωB97M-V's values on a cluster lay a mean 0.07 eV (6%) from its values on the whole slab in our DFT code, mostly binding more, and 0.19 eV (25%) for one adsorption.", "zero_point_terms": "They are harmonic, from the vibrations of 8 atoms at and around the reacting bonds, with all the others held. DFT's are from central differences of 0.03 Å, which soften the turning of an X–H, so that a free H₂'s or HF's reads up to about 200i cm⁻¹. "}, "known_errors": ["Where 17 saddles from the same search were set against experiments, mostly for small molecules on silicon and metals, r²SCAN+rVV10's energy from the gas was off by 0.38 eV on average (70% of their mean size), and too low in 16. Against seven measured activation energies of eliminations from silanes, halodisilanes and germanes in the gas, r²SCAN+rVV10 with zero-point terms was off by 0.18 eV on average (8%), and missed our mark on the changes between like reactions (0.28 eV off, or about 100% of their mean size). On those molecules ωB97M-V (7%) and CCSD(T) (5%) met our marks. The highest step of one atom's removal didn't predict the measured activation energies of eight whole etches of Si and SiO₂, and missed our mark. Three of those, all by halogens or their atoms, had a stage for which no path to a stable product was found, and the other five were off by 0.8 eV on average (about 80%). These checks, and any counts of repeated searches, are from calculations in our DFT code, another code. The quickest 26 of 28 steps that were searched afresh in both codes had the same sort of outcome, though in one a search found only a part of the path. Their r²SCAN+rVV10 barriers and other energies differed by a mean 0.018 eV (under 2%), and by at most 0.05 eV but for two reaction energies (0.13 and 0.28 eV), whose searches probably found different products. The other 2 weren't compared.", "In a random 44 steps with a whole barrier, a harder search from another seed moved that by a mean 0.04 eV (3%), and lowered no highest saddle by over 0.05 eV, but in two it found only a barrier 0.3 or 0.5 eV (5 or 48%) higher. Of eight with a partial or stray path, it lowered one by 1.05 eV (75% of those barriers' mean). Of 11 with no barrier, it gave a saddle in one. ", "Energies are electronic ones, extrapolated to no smearing, with no zero-point, thermal or entropy terms and no spin–orbit coupling. They hold for this slab and coverage, and the slab's size wasn't varied for this case.", "A surface that earlier steps prepared may not be in its lowest form. "], "reacting_bonds": {"mechanism_searched": "The reacting Si atom gains F, and the O atom from which it parts gains H.", "site_and_mechanism": "directly", "bonds_to_form": ["Si81–F107", "O85–H108"], "bonds_to_break": ["F107–H108", "Si81–O85"]}, "outcome": "One saddle was found on the path.", "values": [{"quantity": "barrier", "definition": "The energy of the saddle less that of the path's start.", "eV": {"r²SCAN+rVV10": 1.36, "CCSD(T) on a cluster": 1.51, "HSE06-D3(BJ)": 1.39, "rev-vdW-DF2": 1.25, "RPBE": 1.37, "ωB97M-V on a cluster": 1.39}, "agreement": "The slab's 3 methods with dispersion span 0.14 eV, or 10% of r²SCAN+rVV10's value.", "zero_point_term_to_add_eV": {"r²SCAN+rVV10": -0.04}}, {"quantity": "saddle's energy from the gas", "definition": "The energy of the saddle less that of the reactants apart. It's negative where the saddle lies below the gas's level.", "eV": {"r²SCAN+rVV10": 1.08, "CCSD(T) on a cluster": 1.35, "HSE06-D3(BJ)": 1.21, "rev-vdW-DF2": 1.06, "RPBE": 1.54, "ωB97M-V on a cluster": 1.21}, "agreement": "The slab's 3 methods with dispersion agree on the sign, and span 0.15 eV, or 14% of r²SCAN+rVV10's value. RPBE, without dispersion, has the same sign as r²SCAN+rVV10.", "zero_point_term_to_add_eV": {"r²SCAN+rVV10": 0.02}}, {"quantity": "reverse barrier", "definition": "The energy of the saddle less that of the path's end.", "eV": {"r²SCAN+rVV10": 0.88, "CCSD(T) on a cluster": 1.02, "HSE06-D3(BJ)": 0.88, "rev-vdW-DF2": 0.78, "RPBE": 0.89, "ωB97M-V on a cluster": 0.93}, "agreement": "The slab's 3 methods with dispersion span 0.10 eV, or 11% of r²SCAN+rVV10's value.", "zero_point_term_to_add_eV": {"r²SCAN+rVV10": -0.09}}, {"quantity": "largest rise", "definition": "Each method's own largest rise from one state to a later one, between the reactants and the products, among the states that it calculated. In r²SCAN+rVV10 it's from the path's start to the saddle.", "eV": {"r²SCAN+rVV10": 1.36, "CCSD(T) on a cluster": 1.51, "HSE06-D3(BJ)": 1.39, "rev-vdW-DF2": 1.25, "RPBE": 1.54, "ωB97M-V on a cluster": 1.39}, "agreement": "The slab's 3 methods with dispersion span 0.14 eV, or 10% of r²SCAN+rVV10's value.", "zero_point_term_to_add_eV": {"r²SCAN+rVV10": -0.04}}, {"quantity": "adsorption energy", "definition": "The energy of the path's start less that of the reactants apart. It's negative where the gas binds, before it reacts. Only places near the reacting sites were searched.", "eV": {"r²SCAN+rVV10": -0.28, "CCSD(T) on a cluster": -0.16, "HSE06-D3(BJ)": -0.18, "rev-vdW-DF2": -0.19, "RPBE": 0.17, "ωB97M-V on a cluster": -0.18}, "agreement": "The slab's 3 methods with dispersion agree on the sign, and span 0.10 eV, or 36% of r²SCAN+rVV10's value. RPBE, without dispersion, has the opposite sign to r²SCAN+rVV10.", "zero_point_term_to_add_eV": {"r²SCAN+rVV10": 0.06}}, {"quantity": "reaction energy", "definition": "The energy of the path's end less that of the reactants apart. It's negative where the step releases energy. The product is the minimum in which this path ends, and may not be the lowest.", "eV": {"r²SCAN+rVV10": 0.19, "CCSD(T) on a cluster": 0.33, "HSE06-D3(BJ)": 0.33, "rev-vdW-DF2": 0.28, "RPBE": 0.65, "ωB97M-V on a cluster": 0.28}, "agreement": "The slab's 3 methods with dispersion agree on the sign, and span 0.14 eV, or 74% of r²SCAN+rVV10's value. RPBE, without dispersion, has the same sign as r²SCAN+rVV10.", "zero_point_term_to_add_eV": {"r²SCAN+rVV10": 0.1}}, {"quantity": "reaction energy to the lowest product found", "definition": "The same equation's energy, to the lowest product of a separate search over sites and conformers, which a learned potential proposed and DFT relaxed. No path to that product was calculated. This case's series take this value. Its route or site: directly. In it O78 is bonded to H108 and Si54; Si81 is bonded to F107, O85, Cl101 and Cl105; F107 is bonded to Si81; H108 is bonded to O78.", "eV": {"r²SCAN+rVV10": -0.64, "HSE06-D3(BJ)": -0.52, "rev-vdW-DF2": -0.55, "RPBE": -0.43}, "agreement": "The slab's 3 methods with dispersion agree on the sign, and span 0.12 eV, or 19% of r²SCAN+rVV10's value. RPBE, without dispersion, has the same sign as r²SCAN+rVV10."}], "rate_constants": {"about": "log₁₀ of rates in s⁻¹ over one saddle at one site, by harmonic transition-state theory. Each takes its method's energies, and r²SCAN+rVV10's quantum vibrations of the atoms that the zero-point terms cover, with those under 50 cm⁻¹ raised to that. The spread is that of the methods with dispersion. It isn't the whole error, since tunnelling, other paths, anharmonic motion and the other atoms' entropy are left out. None is given where a barrier is too low for the theory, or from a molecule that the method binds by under 3kT. They haven't been checked against measurements, and aren't rates of growth or etching.", "tables": [{"of": "From the gas over the saddle. It's for a free site and an ideal gas at 1 Torr, and holds while adsorbed molecules mostly desorb again. None is given where they would mostly fill the site.", "rates": [{"celsius": 25, "log10_per_second": {"r²SCAN+rVV10": -15.9, "CCSD(T) on a cluster": -20.5, "HSE06-D3(BJ)": -18.1, "rev-vdW-DF2": -15.5, "RPBE": -23.7, "ωB97M-V on a cluster": -18.1}, "spread_in_decades": 5.0}, {"celsius": 250, "log10_per_second": {"r²SCAN+rVV10": -8.2, "CCSD(T) on a cluster": -10.8, "HSE06-D3(BJ)": -9.4, "rev-vdW-DF2": -8.0, "RPBE": -12.6, "ωB97M-V on a cluster": -9.5}, "spread_in_decades": 2.8}, {"celsius": 600, "log10_per_second": {"r²SCAN+rVV10": -4.0, "CCSD(T) on a cluster": -5.6, "HSE06-D3(BJ)": -4.8, "rev-vdW-DF2": -3.9, "RPBE": -6.7, "ωB97M-V on a cluster": -4.8}, "spread_in_decades": 1.7}]}, {"of": "From the path's start over the saddle. The molecule can desorb instead, so this doesn't rank gases by how readily they react.", "rates": [{"celsius": 25, "log10_per_second": {"r²SCAN+rVV10": -10.6, "CCSD(T) on a cluster": -13.2, "HSE06-D3(BJ)": -11.1, "rev-vdW-DF2": -8.9, "RPBE": null, "ωB97M-V on a cluster": -11.2}, "spread_in_decades": 4.3}, {"celsius": 250, "log10_per_second": {"r²SCAN+rVV10": -1.3, "CCSD(T) on a cluster": null, "HSE06-D3(BJ)": null, "rev-vdW-DF2": -0.3, "RPBE": null, "ωB97M-V on a cluster": null}}]}, {"of": "Backwards from the path's end over the saddle.", "rates": [{"celsius": 25, "log10_per_second": {"r²SCAN+rVV10": -1.1, "CCSD(T) on a cluster": -3.3, "HSE06-D3(BJ)": -1.0, "rev-vdW-DF2": 0.8, "RPBE": -1.2, "ωB97M-V on a cluster": -1.9}, "spread_in_decades": 4.1}, {"celsius": 250, "log10_per_second": {"r²SCAN+rVV10": 4.7, "CCSD(T) on a cluster": 3.4, "HSE06-D3(BJ)": 4.7, "rev-vdW-DF2": 5.8, "RPBE": 4.7, "ωB97M-V on a cluster": 4.2}, "spread_in_decades": 2.4}, {"celsius": 600, "log10_per_second": {"r²SCAN+rVV10": 7.8, "CCSD(T) on a cluster": 7.0, "HSE06-D3(BJ)": 7.8, "rev-vdW-DF2": 8.4, "RPBE": 7.7, "ωB97M-V on a cluster": 7.5}, "spread_in_decades": 1.4}]}]}, "states": {"about": "All of these are r²SCAN+rVV10's, unless a key names another method. An atom's number is its place in the cell, and a bonded neighbour is any atom within about 1.3 times the sum of the covalent radii, which at a saddle can be a mere contact. Energies count from the surface before the step, with any arriving gas far away. An imaginary wavenumber is from DFT's curvature along a direction that the optimiser's model gave, so its size is roughly a lower limit. Stiff vibrations are the harmonic ones above 1300 cm⁻¹, of the atoms around the reacting bonds alone. A slab's gap and edges are those of the whole thin slab at its k-points, surface states and underside included, so they aren't the material's own. Where a molecule has no bound empty level, its LUMO is a state of its box. The dipole is the whole cell's, and is positive where its positive end is on top. Bader's charges are from VASP's smooth valence density, in basins that critic2 found, and in tests lay up to 0.23 e from those of our DFT code (about 6% of Si's, and 10% of H's). ", "in_order": [{"state": "the surface before the step", "is": "a minimum", "lengths_Å": {"Si81–O85": 1.61}, "bonded_neighbours_Å": {"Si81": "O78 1.61, O85 1.61, Cl105 2.02, Cl101 2.02", "O85": "Si61 1.60, Si81 1.61"}, "bader_charges_e": {"Si81": 3.11, "O85": -1.62}, "gap_eV": {"r²SCAN+rVV10": 6.44, "HSE06-D3(BJ)": 7.39}, "band_edges_from_the_vacuum_eV": {"r²SCAN+rVV10": {"highest_filled": -8.29, "lowest_empty": -1.85}, "HSE06-D3(BJ)": {"highest_filled": -8.96, "lowest_empty": -1.57}}, "dipole_e_Å": -0.71, "angles_deg": {"Si81–O85–Si61": 149}}, {"state": "the arriving gas", "is": "a molecule of HF", "lengths_Å": {"F107–H108": 0.92}, "stiff_vibrations_per_cm": [4055], "bonded_neighbours_Å": {"F107": "H108 0.92", "H108": "F107 0.92"}, "bader_charges_e": {"F107": -0.77, "H108": 0.77}, "homo_lumo_gap_eV": {"r²SCAN+rVV10": 9.72, "HSE06-D3(BJ)": 10.73}}, {"state": "the path's start", "is": "a minimum", "energy_eV": -0.28, "lengths_Å": {"Si81–F107": 3.77, "O85–H108": 1.91, "F107–H108": 0.93, "Si81–O85": 1.62}, "stiff_vibrations_per_cm": [3816], "bonded_neighbours_Å": {"Si81": "O78 1.60, O85 1.62, Cl101 2.01, Cl105 2.03", "O85": "Si81 1.62, Si61 1.63", "F107": "H108 0.93", "H108": "F107 0.93"}, "bader_charges_e": {"Si81": 3.1, "O85": -1.62, "F107": -0.78, "H108": 0.75, "sum over the atoms from the gas": -0.03}, "gap_eV": {"r²SCAN+rVV10": 6.55, "HSE06-D3(BJ)": 7.5}, "dipole_e_Å": -0.66}, {"state": "the saddle", "is": "a saddle", "energy_eV": 1.08, "lengths_Å": {"Si81–F107": 1.89, "O85–H108": 1.12, "F107–H108": 1.24, "Si81–O85": 1.77}, "angles_deg": {"H108–F107–Si81": 76, "O85–Si81–F107": 71, "F107–H108–O85": 129, "Si81–O85–H108": 84}, "imaginary_wavenumber_per_cm": 560, "stiff_vibrations_per_cm": [2063], "bonded_neighbours_Å": {"Si81": "O78 1.66, O85 1.77, F107 1.89, Cl101 2.03, Cl105 2.07", "O85": "H108 1.12, Si61 1.65, Si81 1.77", "F107": "H108 1.24, Si81 1.89", "H108": "O85 1.12, F107 1.24"}, "bader_charges_e": {"Si81": 3.1, "O85": -1.55, "F107": -0.8, "H108": 0.7, "sum over the atoms from the gas": -0.1}, "gap_eV": {"r²SCAN+rVV10": 6.37, "HSE06-D3(BJ)": 7.34}, "dipole_e_Å": -0.72}, {"state": "the path's end", "is": "a minimum", "energy_eV": 0.19, "lengths_Å": {"Si81–F107": 1.6, "O85–H108": 0.97, "F107–H108": 2.59, "Si81–O85": 3.02}, "stiff_vibrations_per_cm": [3735], "bonded_neighbours_Å": {"Si81": "F107 1.60, O78 1.61, Cl101 2.00, Cl105 2.01", "O85": "H108 0.97, Si61 1.61", "F107": "Si81 1.60", "H108": "O85 0.97"}, "bader_charges_e": {"Si81": 3.1, "O85": -1.48, "F107": -0.84, "H108": 0.69, "sum over the atoms from the gas": -0.16}, "gap_eV": {"r²SCAN+rVV10": 6.46, "HSE06-D3(BJ)": 7.38}, "dipole_e_Å": -0.53}]}, "structures": {"about": "Positions in Å of the reacting groups and the atoms that hold them, with the vacuum along +z. The minima and saddles are r²SCAN+rVV10's. The slab is periodic in its plane, so two bonded atoms may be printed a cell apart.", "the path's start": "Si61 7.49 13.99 11.80; O78 3.96 13.39 12.38; Si81 5.07 13.23 13.53; O85 6.57 13.21 12.90; Cl101 4.94 14.75 14.85; Cl105 4.81 11.53 14.59; F107 8.42 11.78 14.47; H108 7.74 12.10 13.92", "the saddle": "Si61 7.50 14.00 11.75; O78 4.12 13.41 12.38; Si81 5.04 13.12 13.73; O85 6.58 13.20 12.87; Cl101 4.73 14.78 14.85; Cl105 4.07 11.43 14.41; F107 6.42 12.58 14.91; H108 7.01 12.85 13.85", "the path's end": "Si61 7.73 13.92 11.70; O78 3.86 13.20 12.59; Si81 4.39 13.06 14.10; O85 7.12 12.94 12.82; Cl101 5.46 14.65 14.69; Cl105 2.99 12.77 15.52; F107 5.23 11.70 14.18; H108 7.42 12.02 12.83"}, "run_times": ["search for the lowest product with the learned potential PET-MAD and D3(BJ), 2 runs (106 to 108 atoms): 214 to 230 s each on 16 vCPUs (AMD EPYC, Intel Xeon).", "relaxations with the learned potential PET-MAD and D3(BJ) (106 atoms): 408 s on 8 vCPUs (AMD EPYC).", "search for the step's paths with the learned potential PET-MAD and D3(BJ) (108 atoms): 870 s on 16 vCPUs (Intel Xeon).", "starts for a second search with the learned potential PET-MAD and D3(BJ) (108 atoms): 359 s on 8 vCPUs (AMD EPYC).", "searches for saddles and their ends with a learned potential, and not DFT (108 atoms): 17 s on one shared H100.", "single points on a second search's paths with the learned potential PET-MAD and D3(BJ) (108 atoms): 66 s on 4 vCPUs (AMD EPYC).", "first guesses at the step's saddles with the learned potential PET-MAD and D3(BJ) (108 atoms): 414 s on 16 vCPUs (AMD EPYC).", "relaxations with a learned potential, and not DFT (108 atoms): 30 s on one shared H100.", "checks of the proposed structures with the learned potential PET-MAD and D3(BJ) (108 atoms): 17 s on 8 vCPUs (AMD EPYC).", "single points of a molecule or a capped cluster in HSE06-D3(BJ), ωB97M-V, r²SCAN+rVV10, in a triple-zeta basis, in PySCF, 5 runs (2 to 12 atoms): 10 to 93 s each on 8 vCPUs (AMD EPYC, Intel Xeon).", "CCSD(T) of a molecule or a capped cluster in a triple-zeta basis, with MP2 in a quadruple-zeta one, in PySCF, 2 runs (2 to 10 atoms): 10 to 68 s each on 8 vCPUs (AMD EPYC).", "CCSD(T) of a molecule or a capped cluster in a triple-zeta basis, with MP2 in a quadruple-zeta one, in PySCF, 3 runs (12 atoms): 199 to 232 s each on 16 vCPUs (AMD EPYC)."]}